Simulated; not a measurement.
{"series": "Core levels after a step on hydroxylated rutile SnO₂(110), with 4.7 terminal OH and 4.7 bridging OH per nm²: first GaL₃ binds at O–H and loses L as HL; and in this step the grafted group loses L as HL to another O–H", "what_changes": "the ligand L", "about": "These values are gathered from the members' own records, and the series may have further members that aren't given here. A pair of members is compared in the methods that have both. The methods disagree on it if two put it in opposite orders, each by more than any stated margin, and it's otherwise too close to tell if one is within that margin. Signs are counted likewise. A percentage is null where the mean size is within the margin. Agreement between methods doesn't show that they're right.", "quantities": [{"quantity": "Ga 2p3/2 binding energy from the clean face's vacuum level, in eV", "methods_and_checks": ["Plane-wave PAW DFT in VASP 6.6.1, as the difference of total energies with and without a core hole, corrected on a surface for the hole's periodic images. Each functional takes the same structure, which r²SCAN+rVV10 in our DFT code relaxed, mostly from a learned potential's proposal. Each element's binding energies are tied to one measured line, so the functionals' agreement on their size shows little, and it's their changes between members that test them. The runs have a frozen core, and on our test molecules r²SCAN's 2p shifts of Al, Si, P and S were on average 6 to 7% larger than all-electron PySCF's, by up to 0.6 eV, and some metals' were off by as large a share or more. A small shift whose initial- and final-state parts nearly cancel can be off by a larger one. A member with unlike atoms of an element gives the sort that its note names. Unless the quantity names an element, that atom can be of another element from one member to the next, as the one that binds comes first. Outside metals each face has its own zero, its vacuum level, so a change of binding energy between faces includes that of their potentials, and spectra wouldn't show it as it stands. Members can differ in their site and coverage, and their own records have the known errors."], "members": [{"member": "Et", "note": "2p3/2 of Ga in C2H5Ga, bonded to C, and to 4 O of the surface; its own record has a doubt; its sort is unchecked against measurements", "r²SCAN": 1123.02, "HSE06": 1123.15, "PBEsol": 1122.76}, {"member": "Me", "note": "2p3/2 of Ga in CH3Ga, bonded to C, and to 4 O of the surface; its own record has a doubt; its sort is unchecked against measurements", "r²SCAN": 1123.11, "HSE06": 1123.25, "PBEsol": 1122.84}], "agreement": {"margin": 0.1, "all methods": {"on_each_member's_sign": {"agree": 2, "disagree": 0}, "on_each_pair's_order": {"agree": 0, "disagree": 0, "too_close_to_tell": 1}}, "HSE06 against r²SCAN": {"on_each_member's_sign": {"agree": 2, "disagree": 0}, "on_each_pair's_order": {"agree": 0, "disagree": 0, "too_close_to_tell": 1}, "mean_difference": 0.135, "mean_absolute_difference_as_percent_of_the_mean_size": 0.0, "mean_absolute_difference_in_changes_between_members_as_percent_of_their_mean_size": null}, "PBEsol against r²SCAN": {"on_each_member's_sign": {"agree": 2, "disagree": 0}, "on_each_pair's_order": {"agree": 0, "disagree": 0, "too_close_to_tell": 1}, "mean_difference": -0.265, "mean_absolute_difference_as_percent_of_the_mean_size": 0.0, "mean_absolute_difference_in_changes_between_members_as_percent_of_their_mean_size": null}}}, {"quantity": "C 1s binding energy from the clean face's vacuum level, in eV", "methods_and_checks": ["Plane-wave PAW DFT in VASP 6.6.1, as the difference of total energies with and without a core hole, corrected on a surface for the hole's periodic images. Each functional takes the same structure, which r²SCAN+rVV10 in our DFT code relaxed, mostly from a learned potential's proposal. Each element's binding energies are tied to one measured line, so the functionals' agreement on their size shows little, and it's their changes between members that test them. The runs have a frozen core, and on our test molecules r²SCAN's 2p shifts of Al, Si, P and S were on average 6 to 7% larger than all-electron PySCF's, by up to 0.6 eV, and some metals' were off by as large a share or more. A small shift whose initial- and final-state parts nearly cancel can be off by a larger one. A member with unlike atoms of an element gives the sort that its note names. Unless the quantity names an element, that atom can be of another element from one member to the next, as the one that binds comes first. Outside metals each face has its own zero, its vacuum level, so a change of binding energy between faces includes that of their potentials, and spectra wouldn't show it as it stands. Members can differ in their site and coverage, and their own records have the known errors."], "members": [{"member": "Et", "note": "1s of C in C2H5Ga, bonded to 2 H, C and Ga; its own record has a doubt; its sort is unchecked against measurements", "r²SCAN": 289.09, "HSE06": 289.13, "PBEsol": 289.2}, {"member": "Me", "note": "1s of C in CH3Ga, bonded to 3 H and Ga; its own record has a doubt; its sort is unchecked against measurements", "r²SCAN": 289.07, "HSE06": 289.11, "PBEsol": 289.13}], "agreement": {"margin": 0.1, "all methods": {"on_each_member's_sign": {"agree": 2, "disagree": 0}, "on_each_pair's_order": {"agree": 0, "disagree": 0, "too_close_to_tell": 1}}, "HSE06 against r²SCAN": {"on_each_member's_sign": {"agree": 2, "disagree": 0}, "on_each_pair's_order": {"agree": 0, "disagree": 0, "too_close_to_tell": 1}, "mean_difference": 0.04, "mean_absolute_difference_as_percent_of_the_mean_size": 0.0, "mean_absolute_difference_in_changes_between_members_as_percent_of_their_mean_size": null}, "PBEsol against r²SCAN": {"on_each_member's_sign": {"agree": 2, "disagree": 0}, "on_each_pair's_order": {"agree": 0, "disagree": 0, "too_close_to_tell": 1}, "mean_difference": 0.085, "mean_absolute_difference_as_percent_of_the_mean_size": 0.0, "mean_absolute_difference_in_changes_between_members_as_percent_of_their_mean_size": null}}}, {"quantity": "shift from the substrate's own line, of a surface atom that the species has changed, in eV", "methods_and_checks": ["Plane-wave PAW DFT in VASP 6.6.1, as the difference of total energies with and without a core hole, corrected on a surface for the hole's periodic images. Each functional takes the same structure, which r²SCAN+rVV10 in our DFT code relaxed, mostly from a learned potential's proposal. Each element's binding energies are tied to one measured line, so the functionals' agreement on their size shows little, and it's their changes between members that test them. The runs have a frozen core, and on our test molecules r²SCAN's 2p shifts of Al, Si, P and S were on average 6 to 7% larger than all-electron PySCF's, by up to 0.6 eV, and some metals' were off by as large a share or more. A small shift whose initial- and final-state parts nearly cancel can be off by a larger one. A member with unlike atoms of an element gives the sort that its note names. Unless the quantity names an element, that atom can be of another element from one member to the next, as the one that binds comes first. Outside metals each face has its own zero, its vacuum level, so a change of binding energy between faces includes that of their potentials, and spectra wouldn't show it as it stands. Members can differ in their site and coverage, and their own records have the known errors."], "members": [{"member": "Et", "note": "1s of surface O bonded to H and Sn, and to Ga of the species; its own record has a doubt; its sort is unchecked against measurements", "r²SCAN": 1.38, "HSE06": 1.35, "PBEsol": 1.33}, {"member": "Me", "note": "1s of surface O bonded to H and Sn, and to Ga of the species; its own record has a doubt; its sort is unchecked against measurements", "r²SCAN": 1.38, "HSE06": 1.36, "PBEsol": 1.33}], "agreement": {"margin": 0.1, "all methods": {"on_each_member's_sign": {"agree": 2, "disagree": 0}, "on_each_pair's_order": {"agree": 0, "disagree": 0, "too_close_to_tell": 1}}, "HSE06 against r²SCAN": {"on_each_member's_sign": {"agree": 2, "disagree": 0}, "on_each_pair's_order": {"agree": 0, "disagree": 0, "too_close_to_tell": 1}, "mean_difference": -0.025, "mean_absolute_difference_as_percent_of_the_mean_size": 1.8, "mean_absolute_difference_in_changes_between_members_as_percent_of_their_mean_size": null}, "PBEsol against r²SCAN": {"on_each_member's_sign": {"agree": 2, "disagree": 0}, "on_each_pair's_order": {"agree": 0, "disagree": 0, "too_close_to_tell": 1}, "mean_difference": -0.05, "mean_absolute_difference_as_percent_of_the_mean_size": 3.6, "mean_absolute_difference_in_changes_between_members_as_percent_of_their_mean_size": null}}}]}